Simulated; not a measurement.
{"series": "Ne through sheets with a ten-atom hole (two fused rings) whose 8 rim atoms each carry one H", "what_changes": "the sheet", "about": "These values are gathered from the members' own records, and the series may have further members that aren't given here. A pair of members is compared in the methods that have both. The methods disagree on it if two put it in opposite orders, each by more than any stated margin, and it's otherwise too close to tell if one is within that margin. Signs are counted likewise. A percentage is null where the mean size is within the margin. Agreement between methods doesn't show that they're right.", "quantities": [{"quantity": "the highest saddle on the lowest way through that was found, over the free gas and the empty sheet (negative where it's no barrier to a molecule that comes from the gas), in eV", "methods_and_checks": ["Plane-wave PAW DFT in VASP 6.6.1, on a neutral, free-standing sheet. r²SCAN+rVV10 (in TaS₂ and NbS₂, rev-vdW-DF2) relaxed the minima and paths, which the learned potential PET-MAD-S 1.6 proposed, and the other functionals are single points at its structures. Energies are static, with no zero-point terms. This kind missed four of its five marks against measurements, in r²SCAN+rVV10, one of them only for want of two rates. The barriers out of bilayer silica's cage for Ar, Kr and Xe are 1% under, 11% over and 22% over those that we infer from release temperatures on Ru (Zhong et al., Adv. Funct. Mater. 29, 1806583), so their rise from Ar to Xe is 57% too steep. Ten wells on graphene are 19% deeper in all than values scaled from graphite's, and neon's twice as deep. Three wells' heights are within 4%. Of twelve measured limits on rates through perfect sheets, ten are met, and for two we have no rate. We found no measured barrier for a known vacancy, boundary or hole, so those are unchecked. The search can miss a lower path or minimum. Eight random cases were searched again, harder and from another seed: seven gave the same within 2 meV, and one a top 16% higher. In cells 1.8 times as large, three cases on graphene and h-BN had tops and wells within 7%. The other functionals are at the main one's lattice constant, so part of their spread is strain. In graphene and h-BN, RPBE gains about 0.8 eV for each Å by which the sheet's bonds lengthen in all, which can be most of a low barrier, and rev-vdW-DF2 a third of that. On the chalcogenides that turns the relaxations' noise into up to 0.01 eV, or all of helium's well. "], "members": [{"member": "graphene", "note": "At the top the sheet's bonds are 0.18 Å longer in all than when it is empty. By a fit across our cases, that alone lowers RPBE+D3(0)'s value by about 0.1 eV, as the sheet isn't at its own lattice constant, so the spread here isn't that of the fully relaxed methods.", "r²SCAN+rVV10": 0.036, "HSE06+D3(BJ)": 0.135, "rev-vdW-DF2": 0.049, "RPBE+D3(0)": -0.05}, {"member": "monolayer h-BN", "note": "At the top the sheet's bonds are 0.14 Å longer in all than when it is empty. By a fit across our cases, that alone lowers RPBE+D3(0)'s value by about 0.1 eV, as the sheet isn't at its own lattice constant, so the spread here isn't that of the fully relaxed methods.", "r²SCAN+rVV10": 0.021, "HSE06+D3(BJ)": 0.113, "rev-vdW-DF2": 0.047, "RPBE+D3(0)": -0.018}], "agreement": {"margin": 0.05, "all methods": {"on_each_member's_sign": {"agree": 0, "disagree": 0, "too_close_to_tell": 2}, "on_each_pair's_order": {"agree": 0, "disagree": 0, "too_close_to_tell": 1}}, "HSE06+D3(BJ) against r²SCAN+rVV10": {"on_each_member's_sign": {"agree": 0, "disagree": 0, "too_close_to_tell": 2}, "on_each_pair's_order": {"agree": 0, "disagree": 0, "too_close_to_tell": 1}, "mean_difference": 0.0955, "mean_absolute_difference_as_percent_of_the_mean_size": null, "mean_absolute_difference_in_changes_between_members_as_percent_of_their_mean_size": null}, "rev-vdW-DF2 against r²SCAN+rVV10": {"on_each_member's_sign": {"agree": 0, "disagree": 0, "too_close_to_tell": 2}, "on_each_pair's_order": {"agree": 0, "disagree": 0, "too_close_to_tell": 1}, "mean_difference": 0.0195, "mean_absolute_difference_as_percent_of_the_mean_size": null, "mean_absolute_difference_in_changes_between_members_as_percent_of_their_mean_size": null}, "RPBE+D3(0) against r²SCAN+rVV10": {"on_each_member's_sign": {"agree": 0, "disagree": 0, "too_close_to_tell": 2}, "on_each_pair's_order": {"agree": 0, "disagree": 0, "too_close_to_tell": 1}, "mean_difference": -0.0625, "mean_absolute_difference_as_percent_of_the_mean_size": null, "mean_absolute_difference_in_changes_between_members_as_percent_of_their_mean_size": null}}}, {"quantity": "the lowest unbonded minimum that was found at the opening before any hump of the way through, from above, over the free gas and the empty sheet (negative where it binds), in eV", "methods_and_checks": ["Plane-wave PAW DFT in VASP 6.6.1, on a neutral, free-standing sheet. r²SCAN+rVV10 (in TaS₂ and NbS₂, rev-vdW-DF2) relaxed the minima and paths, which the learned potential PET-MAD-S 1.6 proposed, and the other functionals are single points at its structures. Energies are static, with no zero-point terms. This kind missed four of its five marks against measurements, in r²SCAN+rVV10, one of them only for want of two rates. The barriers out of bilayer silica's cage for Ar, Kr and Xe are 1% under, 11% over and 22% over those that we infer from release temperatures on Ru (Zhong et al., Adv. Funct. Mater. 29, 1806583), so their rise from Ar to Xe is 57% too steep. Ten wells on graphene are 19% deeper in all than values scaled from graphite's, and neon's twice as deep. Three wells' heights are within 4%. Of twelve measured limits on rates through perfect sheets, ten are met, and for two we have no rate. We found no measured barrier for a known vacancy, boundary or hole, so those are unchecked. The search can miss a lower path or minimum. Eight random cases were searched again, harder and from another seed: seven gave the same within 2 meV, and one a top 16% higher. In cells 1.8 times as large, three cases on graphene and h-BN had tops and wells within 7%. The other functionals are at the main one's lattice constant, so part of their spread is strain. In graphene and h-BN, RPBE gains about 0.8 eV for each Å by which the sheet's bonds lengthen in all, which can be most of a low barrier, and rev-vdW-DF2 a third of that. On the chalcogenides that turns the relaxations' noise into up to 0.01 eV, or all of helium's well. "], "members": [{"member": "graphene", "r²SCAN+rVV10": -0.067, "HSE06+D3(BJ)": -0.041, "rev-vdW-DF2": -0.043, "RPBE+D3(0)": -0.058}, {"member": "monolayer h-BN", "r²SCAN+rVV10": -0.065, "HSE06+D3(BJ)": -0.026, "rev-vdW-DF2": -0.04, "RPBE+D3(0)": -0.056}], "agreement": {"margin": 0.02, "all methods": {"on_each_member's_sign": {"agree": 2, "disagree": 0}, "on_each_pair's_order": {"agree": 0, "disagree": 0, "too_close_to_tell": 1}}, "HSE06+D3(BJ) against r²SCAN+rVV10": {"on_each_member's_sign": {"agree": 2, "disagree": 0}, "on_each_pair's_order": {"agree": 0, "disagree": 0, "too_close_to_tell": 1}, "mean_difference": 0.0325, "mean_absolute_difference_as_percent_of_the_mean_size": 49.2, "mean_absolute_difference_in_changes_between_members_as_percent_of_their_mean_size": null}, "rev-vdW-DF2 against r²SCAN+rVV10": {"on_each_member's_sign": {"agree": 2, "disagree": 0}, "on_each_pair's_order": {"agree": 0, "disagree": 0, "too_close_to_tell": 1}, "mean_difference": 0.0245, "mean_absolute_difference_as_percent_of_the_mean_size": 37.1, "mean_absolute_difference_in_changes_between_members_as_percent_of_their_mean_size": null}, "RPBE+D3(0) against r²SCAN+rVV10": {"on_each_member's_sign": {"agree": 2, "disagree": 0}, "on_each_pair's_order": {"agree": 0, "disagree": 0, "too_close_to_tell": 1}, "mean_difference": 0.009, "mean_absolute_difference_as_percent_of_the_mean_size": 13.6, "mean_absolute_difference_in_changes_between_members_as_percent_of_their_mean_size": null}}}]}